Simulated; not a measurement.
{"formula": "ZrC5H5Br3", "space_group": "P-1", "property": "band gap", "method": {"name": "HSE06, without phonons or spin–orbit coupling, but for the values that name the coupling", "program": "dft", "known_error": "In our tests on 150 semiconductors to which it gave 1 to 4 eV, HSE06 missed the measured gap by 0.3 eV on average, and was up to about 1 eV too narrow in ionic ones."}, "notes": ["Coordinates of k are in the reciprocal axes of the conventional cell."], "structure": {"cell": {"a": 6.6, "b": 7.124, "c": 9.042, "alpha": 100.47, "beta": 92.26, "gamma": 102.87}, "sites": [["Zr", "2i", 0.2199, 0.4265, 0.3356], ["C", "2i", 0.0645, 0.8766, 0.7606], ["C", "2i", 0.083, 0.2945, 0.0643], ["C", "2i", 0.0909, 0.7377, 0.8496], ["C", "2i", 0.1262, 0.0724, 0.2092], ["C", "2i", 0.2188, 0.1796, 0.1022], ["H", "2i", 0.1105, 0.3907, 0.9843], ["H", "2i", 0.1719, 0.9346, 0.6843], ["H", "2i", 0.1913, 0.9702, 0.2593], ["H", "2i", 0.2219, 0.6703, 0.8517], ["H", "2i", 0.3673, 0.1755, 0.0572], ["Br", "2i", 0.0425, 0.322, 0.5987], ["Br", "2i", 0.4357, 0.6779, 0.1919], ["Br", "2i", 0.4684, 0.7241, 0.5783]], "relaxed_in": "r²SCAN+rVV10", "starting_structure": "a measured one from the Crystallography Open Database"}, "values": {"band_gap_eV": 3.35, "gap_type": "indirect", "valence_top_at": "zone-boundary point k = (0, 0.5, −0.5)", "conduction_bottom_at": "zone-boundary point k = (0.5, 0, 0)", "least_direct_gap_eV": 3.44, "least_direct_gap_at": "zone-boundary point k = (0, 0.5, −0.5)", "band_gap_with_spin_orbit_eV": 3.34}, "ground_state": {"method": "r²SCAN+rVV10", "program": "dft", "energy_above_hull_meV_per_atom": 88, "band_gap_eV": 2.58, "magnetic_order": "none"}, "notes_on_the_results": {"notes": ["The gap with spin–orbit coupling is HSE06's, less the 0.01 eV that the coupling takes from the gap in r²SCAN on this structure."]}, "run_times": {"this_property": ["HSE06 single point with band energies (28 atoms, 30 k-points, bands at 7 k-points): 33 s on 32 vCPUs (AMD EPYC).", "r²SCAN single point, 2 runs (28 atoms): 5 s (30 k-points) and 12 s (100 k-points) on 16 vCPUs (AMD EPYC).", "r²SCAN single point with band energies, 3 runs (28 atoms, 30 k-points): from 7 s (bands at 15 k-points) to 14 s (bands at 114 k-points) on 16 vCPUs (AMD EPYC), summing to 30 s.", "r²SCAN+SOC single point with band energies (28 atoms, 30 k-points, with a search for the band edges over many further k-points): 19 s on 16 vCPUs (AMD EPYC).", "Together these used 35 vCPU-minutes.", "Of these, the runs added for a study of the band edges with spin–orbit coupling (methods run: r²SCAN, r²SCAN+SOC) used 18 vCPU-minutes.", "A calculation may also rest on runs that weren't added for it."]}}